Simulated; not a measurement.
{"formula": "Sr6CuRu2O12", "space_group": "C2/m", "property": "Bader charges", "method": {"name": "r²SCAN+U (U = 3 eV on Cu), with Bader's analysis of the density", "program": "our DFT code", "known_error": "In our tests on over 100 crystals, our DFT code's and VASP's mean charges of an element differed by 0.01 e in the median, and by about 0.3 e at most, in perchlorates, where our DFT code's match a calculation with all the electrons."}, "notes": ["Sites are numbered by element in the order of the structure's list, and are given only where an element's atoms differ by 0.05 e or more.", "A Bader charge is not an oxidation state: in a salt it's usually smaller, and in an alloy it also counts how the atoms share the space.", "Our own script averages the atoms' charges, and gives any maximum of the density on a bond between two like atoms of a non-metal or metalloid to those atoms.", "The remaining notes are on the crystal's structure and ground state.", "r²SCAN+U can choose the wrong magnetic order, or give one to a crystal that really has none.", "Where Cu is beyond divalent, the gap and the moments can be false: r²SCAN with a U gave both to LaCuO₃, whose films are paramagnetic metals (Wang et al., arXiv:2504.07369, 2025)."], "caution": "The crystal's structure or ground state is in some doubt; see the notes after the results.", "values": {"mean_charges_e": {"Sr": 1.6, "Cu": 1.25, "Ru": 2.07, "O": -1.25}, "charges_of_unlike_sites_e": {"O1": -1.19, "O2": -1.4, "O3": -1.29, "O4": -1.29, "O5": -1.17}, "mean_basin_volumes_Å3": {"Sr": 16.5, "Cu": 8.2, "Ru": 9.4, "O": 13.7}}, "structure": {"cell": {"a": 16.726, "b": 5.575, "c": 6.817, "beta": 114.09}, "sites": [["Sr", "4i", 0.1128, 0, 0.7086], ["Sr", "4i", 0.2079, 0, 0.2879], ["Sr", "4i", 0.4522, 0, 0.7169], ["Cu", "2a", 0, 0, 0], ["Ru", "4i", 0.3329, 0, 0.0014], ["O", "4e", 0.25, 0.25, 0], ["O", "4i", 0.0536, 0, 0.3209], ["O", "4i", 0.2788, 0, 0.6808], ["O", "4i", 0.385, 0, 0.3206], ["O", "8j", 0.0879, 0.2615, -0.0006]], "relaxed_in": "r²SCAN+U (U = 3 eV on Cu)", "starting_structure": "a guess, made by putting other elements into another crystal's structure, and relaxing or resizing it with learned potentials"}, "ground_state": {"method": "r²SCAN+U", "program": "our DFT code", "energy_above_hull_meV_per_atom": 0, "magnetic_order": "antiferromagnetic"}, "notes_on_the_results": {"notes": ["The remaining notes are on the crystal's structure and ground state.", "The crystal has moments on Ru, which has no U, and in our tests on such compounds the gap in r²SCAN+U was typically a third of HSE06's.", "The ground state leaves out spin–orbit coupling, which is strong on Ru, and can change or remove the moments, and with them the order and any gap."]}, "run_times": {"this_property": ["Our DFT code, r²SCAN+U single point with Bader charges (42 atoms, 100 k-points, spin-polarised): 82 s on 16 vCPUs (AMD EPYC)."]}}